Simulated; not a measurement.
{"series": "Binding of H₂PO₄⁻, to give Sn(II) with n × phosphate, at a net charge of +2 − n", "what_changes": "the number of ligands, n", "about": "These values are gathered from the members' own records, and the series may have further members that aren't given here. A pair of members is compared in the methods that have both. The methods disagree on it if two put it in opposite orders, each by more than any stated margin, and it's otherwise too close to tell if one is within that margin. Signs are counted likewise. A percentage is null where the mean size is within the margin. Agreement between methods doesn't show that they're right.", "quantities": [{"quantity": "log₁₀ K of binding, with 12 outer waters", "methods_and_checks": ["Single points in def2-TZVPD and SMD water, with any CCSD(T) in a local approximation (DLPNO) and near its basis limit, on B3LYP-D4's structures and vibrations of the lowest forms that a learned potential proposed, at 25 °C. Any CCSD(T) has ωB97M-V's outer waters. All methods share their arrangements, which scatter by about 6 kJ/mol a solute, so small differences between members may be chance. Against 553 binding constants that were measured, or follow from measured constants, ωB97M-V's values with 12 outer waters were 2.5 powers of ten off on average (50% of their mean size), with a mean error of +1.8. The other methods' average misses were: PBE0-D3(BJ) 3.3, r²SCAN-D4 2.9, CCSD(T) 2.5 (on 131). Between like-charged cases that differ only in the ion or the ligand, the 2741 changes were off by 67% of their measured mean size, and 92% of the 1754 of a power of ten or more had the right sign. Within one oxidation state, the 2708 changes were off by 67% of their measured mean size, and 92% of the 1736 of a power of ten or more had the right sign. The check of ωB97M-V, whose marks were 2 powers of ten, 50% and 85%, was missed."], "members": [{"member": "n = 1", "note": "[Sn(H₂O)₅]²⁺ + H₂PO₄⁻ ⇌ [Sn(H₂PO₄)(H₂O)₄]⁺ + H₂O.", "ωB97M-V": 1.8, "PBE0-D3(BJ)": 3.0, "r²SCAN-D4": 1.4, "CCSD(T)": 2.3}, {"member": "n = 2", "note": "[Sn(H₂PO₄)(H₂O)₄]⁺ + H₂PO₄⁻ ⇌ [Sn(H₂PO₄)₂(H₂O)] + 3 H₂O.", "ωB97M-V": -0.1, "PBE0-D3(BJ)": 1.9, "r²SCAN-D4": 0.4, "CCSD(T)": 1.7}], "agreement": {"margin": 0.5, "all methods": {"on_each_member's_sign": {"agree": 1, "disagree": 0, "too_close_to_tell": 1}, "on_each_pair's_order": {"agree": 1, "disagree": 0}}, "PBE0-D3(BJ) against ωB97M-V": {"on_each_member's_sign": {"agree": 1, "disagree": 0, "too_close_to_tell": 1}, "on_each_pair's_order": {"agree": 1, "disagree": 0}, "mean_difference": 1.6, "mean_absolute_difference_as_percent_of_the_mean_size": 168.4, "mean_absolute_difference_in_changes_between_members_as_percent_of_their_mean_size": 42.1}, "r²SCAN-D4 against ωB97M-V": {"on_each_member's_sign": {"agree": 1, "disagree": 0, "too_close_to_tell": 1}, "on_each_pair's_order": {"agree": 1, "disagree": 0}, "mean_difference": 0.05, "mean_absolute_difference_as_percent_of_the_mean_size": 47.4, "mean_absolute_difference_in_changes_between_members_as_percent_of_their_mean_size": 47.4}, "CCSD(T) against ωB97M-V": {"on_each_member's_sign": {"agree": 1, "disagree": 0, "too_close_to_tell": 1}, "on_each_pair's_order": {"agree": 1, "disagree": 0}, "mean_difference": 1.15, "mean_absolute_difference_as_percent_of_the_mean_size": 121.1, "mean_absolute_difference_in_changes_between_members_as_percent_of_their_mean_size": 68.4}}}, {"quantity": "log₁₀ K of binding, with no outer waters", "methods_and_checks": ["Single points in def2-TZVPD and SMD water, with any CCSD(T) in a local approximation (DLPNO) and near its basis limit, on B3LYP-D4's structures and vibrations of the lowest forms that a learned potential proposed, at 25 °C. Each species' form was chosen by ωB97M-V, allowing for outer waters, and so needn't be its lowest without them, or in another method. Against 553 binding constants that were measured, or follow from measured constants, ωB97M-V's values with no outer waters were 9.3 powers of ten off on average (185% of their mean size), with a mean error of +9.3. The other methods' average misses were: PBE0-D3(BJ) 10.0, r²SCAN-D4 10.1, LC-ωPBE-D3(BJ) 10.4, CCSD(T) 9.1 (on 188). Between like-charged cases that differ only in the ion or the ligand, the 2741 changes were off by 121% of their measured mean size, and 93% of the 1754 of a power of ten or more had the right sign. Within one oxidation state, the 2708 changes were off by 120% of their measured mean size, and 93% of the 1736 of a power of ten or more had the right sign. The check of ωB97M-V, whose marks were 2 powers of ten, 50% and 85%, was missed."], "members": [{"member": "n = 1", "note": "[Sn(H₂O)₅]²⁺ + H₂PO₄⁻ ⇌ [Sn(H₂PO₄)(H₂O)₄]⁺ + H₂O.", "ωB97M-V": 7.9, "PBE0-D3(BJ)": 8.6, "r²SCAN-D4": 8.3, "LC-ωPBE-D3(BJ)": 8.4, "CCSD(T)": 8.5}, {"member": "n = 2", "note": "[Sn(H₂PO₄)(H₂O)₄]⁺ + H₂PO₄⁻ ⇌ [Sn(H₂PO₄)₂(H₂O)] + 3 H₂O.", "ωB97M-V": 10.4, "PBE0-D3(BJ)": 11.1, "r²SCAN-D4": 10.5, "LC-ωPBE-D3(BJ)": 12.3, "CCSD(T)": 12.2}], "agreement": {"margin": 0.5, "all methods": {"on_each_member's_sign": {"agree": 2, "disagree": 0}, "on_each_pair's_order": {"agree": 1, "disagree": 0}}, "PBE0-D3(BJ) against ωB97M-V": {"on_each_member's_sign": {"agree": 2, "disagree": 0}, "on_each_pair's_order": {"agree": 1, "disagree": 0}, "mean_difference": 0.7, "mean_absolute_difference_as_percent_of_the_mean_size": 7.7, "mean_absolute_difference_in_changes_between_members_as_percent_of_their_mean_size": 0.0}, "r²SCAN-D4 against ωB97M-V": {"on_each_member's_sign": {"agree": 2, "disagree": 0}, "on_each_pair's_order": {"agree": 1, "disagree": 0}, "mean_difference": 0.25, "mean_absolute_difference_as_percent_of_the_mean_size": 2.7, "mean_absolute_difference_in_changes_between_members_as_percent_of_their_mean_size": 12.0}, "LC-ωPBE-D3(BJ) against ωB97M-V": {"on_each_member's_sign": {"agree": 2, "disagree": 0}, "on_each_pair's_order": {"agree": 1, "disagree": 0}, "mean_difference": 1.2, "mean_absolute_difference_as_percent_of_the_mean_size": 13.1, "mean_absolute_difference_in_changes_between_members_as_percent_of_their_mean_size": 56.0}, "CCSD(T) against ωB97M-V": {"on_each_member's_sign": {"agree": 2, "disagree": 0}, "on_each_pair's_order": {"agree": 1, "disagree": 0}, "mean_difference": 1.2, "mean_absolute_difference_as_percent_of_the_mean_size": 13.1, "mean_absolute_difference_in_changes_between_members_as_percent_of_their_mean_size": 48.0}}}, {"quantity": "the product's shortest bond from the centre to that ligand, in Å", "methods_and_checks": ["B3LYP-D4 in C-PCM water, with no outer waters. Each species' form was chosen by ωB97M-V, allowing for outer waters, and so needn't be its lowest without them, or in another method."], "members": [{"member": "n = 1", "note": "In [Sn(H₂PO₄)(H₂O)₄]⁺.", "B3LYP-D4": 2.188}, {"member": "n = 2", "note": "In [Sn(H₂PO₄)₂(H₂O)].", "B3LYP-D4": 2.16}]}]}